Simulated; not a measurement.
{"material": "amorphous Ca₀.₈Ta₀.₂O₁.₃ on GaN", "family": "amorphous insulators on GaN and silicon carbide", "design": {"channel": "GaN", "host": "Ca", "guest": "Ta", "share": 0.2, "nitrogen": 0}, "what": "one periodic stack of amorphous Ca₀.₈Ta₀.₂O₁.₃ and GaN(0001), with two interfaces", "formula": "Ca40Ga120Ta10H18N120O74", "method": "Quenched from the melt with the learned potential PET-MAD, and partly relaxed in r²SCAN with the channel's inner planes held. The barriers use this stack's line-up, HSE06 edges for the channel, and dielectric-dependent PBE0 edges for the vibrating glass. The channel is two mirrored halves, whose backs are capped with hydrogen and face each other across a gap.", "check_against_measurements": {"summary": "Barriers for holes were compared with 18 photoemission values from three groups, mostly of simple oxides on GaN. A change of insulator within one group's values was 0.63 eV off, against 1.03 eV for predicting no change, but among the metal oxides alone it was hardly better than predicting no change. Barriers for electrons failed the same check (1.6 eV off, no better than no change), and oxynitrides, the interface's own dipole and the other properties are unchecked.", "properties": {"barrier for holes": {"bar": "missed, with an error in a change of 0.63 eV, where 0.5 was allowed and predicting no change gives 1.03", "least_change_taken_as_resolved": "0.65 eV"}}, "failed": {"barrier for electrons": "an error in a change of 1.63 eV, against a bar of 0.50 and 1.60 for predicting no change"}}, "known_limit": "Against 12 measured cases on GaN and SiC, ten of this method's conduction edges were within about 0.8 eV, as often high as low. MgO's was about 3 eV too low, and that of an oxide of Al and Ti 1.5 eV too high. So a change in the barrier for electrons between insulators was no better than predicting none.", "caveats": ["By our own rule, a cell is partly crystallised if its cations' strongest Bragg peak is over half a perfect crystal's. Glassy ones have 0.15 to 0.4 of it, and some lie between.", "The hybrid's gaps of these glasses can miss those of real films by about 2 eV either way. Silica's is 9.9 eV against a measured 8.9 (Afanas'ev and Stesmans, 2000), and MgO's barriers on GaN are 2.3 eV for holes and 0.1 for electrons, against a measured 1.2 and 2.8 (Supardan and colleagues, 2019)."], "quench_ps": 13.8, "partly_crystallised": false, "strongest_bragg_peak_of_the_cations": 0.277, "barriers_ev": {"electrons": 1.848, "holes": 0.487}, "r2scan_gap_at_one_k_point_ev": 1.613, "largest_force_left_ev_angstrom": 0.135, "structure_from_learned_potential": {"lattice_angstrom": [[9.567, 5.524, 0.0], [-9.567, 5.524, 0.0], [0.0, 0.0, 51.37]], "sites_fractional": [["Ga", 0.0002, 0.5006, 0.5473], ["Ga", 0.1679, 0.83, 0.5465], ["Ga", 0.0075, 0.0011, 0.5467], ["Ga", 0.1726, 0.3342, 0.548], ["Ga", 0.3403, 0.6685, 0.5481], ["Ga", 0.3394, 0.172, 0.5478], ["Ga", 0.5052, 0.5009, 0.5377], ["Ga", 0.6691, 0.8346, 0.5469], ["Ga", 0.5045, 0.996, 0.5456], ["Ga", 0.6726, 0.3349, 0.5446], ["Ga", 0.8386, 0.6662, 0.5469], ["Ga", 0.8398, 0.1656, 0.546], ["N", 0.172, 0.6639, 0.5345], ["N", 0.3373, 0.0017, 0.5348], ["N", 0.1727, 0.1697, 0.534], ["N", 0.3374, 0.5018, 0.5338], ["N", 0.5026, 0.8301, 0.5332], ["N", 0.5049, 0.3336, 0.5326], ["N", 0.6727, 0.6696, 0.5338], ["N", 0.8373, 0.9972, 0.5338], ["N", 0.6704, 0.1654, 0.5337], ["N", 0.8375, 0.5018, 0.5328], ["N", 0.0027, 0.8322, 0.5337], ["N", 0.0063, 0.3357, 0.5345], ["Ga", 0.1672, 0.6661, 0.4963], ["Ga", 0.3335, 0.0001, 0.4964], ["Ga", 0.1673, 0.1671, 0.4962], ["Ga", 0.3308, 0.5002, 0.4951], ["Ga", 0.4999, 0.8325, 0.4956], ["Ga", 0.5, 0.3305, 0.4944], ["Ga", 0.6703, 0.6699, 0.4949], ["Ga", 0.8343, 0.9998, 0.4959], ["Ga", 0.6673, 0.1659, 0.4956], ["Ga", 0.8347, 0.5008, 0.4954], ["Ga", 0.0007, 0.8335, 0.4959], ["Ga", 0.0009, 0.334, 0.4963], ["N", 0.0, 0.5, 0.4832], ["N", 0.1667, 0.8333, 0.4832], ["N", 0.0, 0.0, 0.4832], ["N", 0.1667, 0.3333, 0.4832], ["N", 0.3333, 0.6667, 0.4832], ["N", 0.3333, 0.1667, 0.4832], ["N", 0.5, 0.5, 0.4832], ["N", 0.6667, 0.8333, 0.4832], ["N", 0.5, 0.0, 0.4832], ["N", 0.6667, 0.3333, 0.4832], ["N", 0.8333, 0.6667, 0.4832], ["N", 0.8333, 0.1667, 0.4832], ["Ga", 0.0, 0.5, 0.4451], ["Ga", 0.1667, 0.8333, 0.4451], ["Ga", 0.0, 0.0, 0.4451], ["Ga", 0.1667, 0.3333, 0.4451], ["Ga", 0.3333, 0.6667, 0.4451], ["Ga", 0.3333, 0.1667, 0.4451], ["Ga", 0.5, 0.5, 0.4451], ["Ga", 0.6667, 0.8333, 0.4451], ["Ga", 0.5, 0.0, 0.4451], ["Ga", 0.6667, 0.3333, 0.4451], ["Ga", 0.8333, 0.6667, 0.4451], ["Ga", 0.8333, 0.1667, 0.4451], ["N", 0.1667, 0.6667, 0.4326], ["N", 0.3333, 1.0, 0.4326], ["N", 0.1667, 0.1667, 0.4326], ["N", 0.3333, 0.5, 0.4326], ["N", 0.5, 0.8333, 0.4326], ["N", 0.5, 0.3333, 0.4326], ["N", 0.6667, 0.6667, 0.4326], ["N", 0.8333, 1.0, 0.4326], ["N", 0.6667, 0.1667, 0.4326], ["N", 0.8333, 0.5, 0.4326], ["N", 0.0, 0.8333, 0.4326], ["N", 1.0, 0.3333, 0.4326], ["Ga", 0.1667, 0.6667, 0.3945], ["Ga", 0.3333, 1.0, 0.3945], ["Ga", 0.1667, 0.1667, 0.3945], ["Ga", 0.3333, 0.5, 0.3945], ["Ga", 0.5, 0.8333, 0.3945], ["Ga", 0.5, 0.3333, 0.3945], ["Ga", 0.6667, 0.6667, 0.3945], ["Ga", 0.8333, 1.0, 0.3945], ["Ga", 0.6667, 0.1667, 0.3945], ["Ga", 0.8333, 0.5, 0.3945], ["Ga", 0.0, 0.8333, 0.3945], ["Ga", 1.0, 0.3333, 0.3945], ["N", 0.0, 0.5, 0.382], ["N", 0.1667, 0.8333, 0.382], ["N", 0.0, 0.0, 0.382], ["N", 0.1667, 0.3333, 0.382], ["N", 0.3333, 0.6667, 0.382], ["N", 0.3333, 0.1667, 0.382], ["N", 0.5, 0.5, 0.382], ["N", 0.6667, 0.8333, 0.382], ["N", 0.5, 0.0, 0.382], ["N", 0.6667, 0.3333, 0.382], ["N", 0.8333, 0.6667, 0.382], ["N", 0.8333, 0.1667, 0.382], ["Ga", 0.0, 0.5, 0.344], ["Ga", 0.1667, 0.8333, 0.344], ["Ga", 0.0, 0.0, 0.344], ["Ga", 0.1667, 0.3333, 0.344], ["Ga", 0.3333, 0.6667, 0.344], ["Ga", 0.3333, 0.1667, 0.344], ["Ga", 0.5, 0.5, 0.344], ["Ga", 0.6667, 0.8333, 0.344], ["Ga", 0.5, 0.0, 0.344], ["Ga", 0.6667, 0.3333, 0.344], ["Ga", 0.8333, 0.6667, 0.344], ["Ga", 0.8333, 0.1667, 0.344], ["N", 0.1667, 0.6667, 0.3315], ["N", 0.3333, 1.0, 0.3315], ["N", 0.1667, 0.1667, 0.3315], ["N", 0.3333, 0.5, 0.3315], ["N", 0.5, 0.8333, 0.3315], ["N", 0.5, 0.3333, 0.3315], ["N", 0.6667, 0.6667, 0.3315], ["N", 0.8333, 1.0, 0.3315], ["N", 0.6667, 0.1667, 0.3315], ["N", 0.8333, 0.5, 0.3315], ["N", 0.0, 0.8333, 0.3315], ["N", 1.0, 0.3333, 0.3315], ["H", 0.3333, 1.0, 0.3116], ["H", 0.1667, 0.1667, 0.3116], ["H", 0.3333, 0.5, 0.3116], ["H", 0.5, 0.8333, 0.3116], ["H", 0.6667, 0.6667, 0.3116], ["H", 0.6667, 0.1667, 0.3116], ["H", 0.8333, 0.5, 0.3116], ["H", 0.0, 0.8333, 0.3116], ["H", 1.0, 0.3333, 0.3116], ["Ga", 0.0042, 0.5033, 0.0005], ["Ga", 0.1629, 0.8328, 0.9992], ["Ga", 0.9971, 0.9989, 0.9964], ["Ga", 0.166, 0.3348, 0.0073], ["Ga", 0.3305, 0.6725, 0.002], ["Ga", 0.3447, 0.1663, 0.9993], ["Ga", 0.4933, 0.4967, 0.9979], ["Ga", 0.6656, 0.8353, 0.9974], ["Ga", 0.4997, 0.9967, 0.0085], ["Ga", 0.6703, 0.3377, 0.9981], ["Ga", 0.8275, 0.6655, 0.9958], ["Ga", 0.8389, 0.1675, 0.999], ["N", 0.1636, 0.6696, 0.0139], ["N", 0.3307, 0.9957, 0.0135], ["N", 0.1706, 0.167, 0.0106], ["N", 0.3321, 0.5039, 0.013], ["N", 0.5019, 0.832, 0.0143], ["N", 0.5041, 0.3364, 0.0122], ["N", 0.661, 0.6654, 0.0107], ["N", 0.8341, 0.9993, 0.0117], ["N", 0.6683, 0.1675, 0.0117], ["N", 0.8357, 0.5025, 0.0113], ["N", 0.9959, 0.8336, 0.0109], ["N", 0.9999, 0.3358, 0.0139], ["Ga", 0.1657, 0.6673, 0.051], ["Ga", 0.3305, 0.9988, 0.0516], ["Ga", 0.1664, 0.1637, 0.0504], ["Ga", 0.3358, 0.5021, 0.0513], ["Ga", 0.5014, 0.8314, 0.0519], ["Ga", 0.5012, 0.3346, 0.0499], ["Ga", 0.6667, 0.6667, 0.049], ["Ga", 0.8334, 0.9991, 0.0496], ["Ga", 0.6694, 0.1697, 0.0508], ["Ga", 0.8336, 0.5016, 0.0495], ["Ga", 0.9981, 0.8325, 0.0492], ["Ga", 0.9984, 0.334, 0.0517], ["N", 0.0, 0.5, 0.063], ["N", 0.1667, 0.8333, 0.063], ["N", 0.0, 0.0, 0.063], ["N", 0.1667, 0.3333, 0.063], ["N", 0.3333, 0.6667, 0.063], ["N", 0.3333, 0.1667, 0.063], ["N", 0.5, 0.5, 0.063], ["N", 0.6667, 0.8333, 0.063], ["N", 0.5, 0.0, 0.063], ["N", 0.6667, 0.3333, 0.063], ["N", 0.8333, 0.6667, 0.063], ["N", 0.8333, 0.1667, 0.063], ["Ga", 0.0, 0.5, 0.1011], ["Ga", 0.1667, 0.8333, 0.1011], ["Ga", 0.0, 0.0, 0.1011], ["Ga", 0.1667, 0.3333, 0.1011], ["Ga", 0.3333, 0.6667, 0.1011], ["Ga", 0.3333, 0.1667, 0.1011], ["Ga", 0.5, 0.5, 0.1011], ["Ga", 0.6667, 0.8333, 0.1011], ["Ga", 0.5, 0.0, 0.1011], ["Ga", 0.6667, 0.3333, 0.1011], ["Ga", 0.8333, 0.6667, 0.1011], ["Ga", 0.8333, 0.1667, 0.1011], ["N", 0.1667, 0.6667, 0.1136], ["N", 0.3333, 1.0, 0.1136], ["N", 0.1667, 0.1667, 0.1136], ["N", 0.3333, 0.5, 0.1136], ["N", 0.5, 0.8333, 0.1136], ["N", 0.5, 0.3333, 0.1136], ["N", 0.6667, 0.6667, 0.1136], ["N", 0.8333, 1.0, 0.1136], ["N", 0.6667, 0.1667, 0.1136], ["N", 0.8333, 0.5, 0.1136], ["N", 0.0, 0.8333, 0.1136], ["N", 1.0, 0.3333, 0.1136], ["Ga", 0.1667, 0.6667, 0.1517], ["Ga", 0.3333, 1.0, 0.1517], ["Ga", 0.1667, 0.1667, 0.1517], ["Ga", 0.3333, 0.5, 0.1517], ["Ga", 0.5, 0.8333, 0.1517], ["Ga", 0.5, 0.3333, 0.1517], ["Ga", 0.6667, 0.6667, 0.1517], ["Ga", 0.8333, 1.0, 0.1517], ["Ga", 0.6667, 0.1667, 0.1517], ["Ga", 0.8333, 0.5, 0.1517], ["Ga", 0.0, 0.8333, 0.1517], ["Ga", 1.0, 0.3333, 0.1517], ["N", 0.0, 0.5, 0.1641], ["N", 0.1667, 0.8333, 0.1641], ["N", 0.0, 0.0, 0.1641], ["N", 0.1667, 0.3333, 0.1641], ["N", 0.3333, 0.6667, 0.1641], ["N", 0.3333, 0.1667, 0.1641], ["N", 0.5, 0.5, 0.1641], ["N", 0.6667, 0.8333, 0.1641], ["N", 0.5, 0.0, 0.1641], ["N", 0.6667, 0.3333, 0.1641], ["N", 0.8333, 0.6667, 0.1641], ["N", 0.8333, 0.1667, 0.1641], ["Ga", 0.0, 0.5, 0.2022], ["Ga", 0.1667, 0.8333, 0.2022], ["Ga", 0.0, 0.0, 0.2022], ["Ga", 0.1667, 0.3333, 0.2022], ["Ga", 0.3333, 0.6667, 0.2022], ["Ga", 0.3333, 0.1667, 0.2022], ["Ga", 0.5, 0.5, 0.2022], ["Ga", 0.6667, 0.8333, 0.2022], ["Ga", 0.5, 0.0, 0.2022], ["Ga", 0.6667, 0.3333, 0.2022], ["Ga", 0.8333, 0.6667, 0.2022], ["Ga", 0.8333, 0.1667, 0.2022], ["N", 0.1667, 0.6667, 0.2147], ["N", 0.3333, 1.0, 0.2147], ["N", 0.1667, 0.1667, 0.2147], ["N", 0.3333, 0.5, 0.2147], ["N", 0.5, 0.8333, 0.2147], ["N", 0.5, 0.3333, 0.2147], ["N", 0.6667, 0.6667, 0.2147], ["N", 0.8333, 1.0, 0.2147], ["N", 0.6667, 0.1667, 0.2147], ["N", 0.8333, 0.5, 0.2147], ["N", 0.0, 0.8333, 0.2147], ["N", 1.0, 0.3333, 0.2147], ["H", 0.3333, 1.0, 0.2345], ["H", 0.1667, 0.1667, 0.2345], ["H", 0.3333, 0.5, 0.2345], ["H", 0.5, 0.8333, 0.2345], ["H", 0.6667, 0.6667, 0.2345], ["H", 0.6667, 0.1667, 0.2345], ["H", 0.8333, 0.5, 0.2345], ["H", 0.0, 0.8333, 0.2345], ["H", 1.0, 0.3333, 0.2345], ["Ca", 0.513, 0.0011, 0.7734], ["O", 0.3823, 0.3524, 0.7503], ["O", 0.6208, 0.6565, 0.793], ["O", 0.9198, 0.5221, 0.7866], ["O", 0.9469, 0.291, 0.7695], ["Ca", 0.8117, 0.0172, 0.9385], ["O", 0.8151, 0.0486, 0.7984], ["Ca", 0.1876, 0.3223, 0.7727], ["O", 0.0991, 0.8978, 0.7033], ["O", 0.3668, 0.1974, 0.5828], ["Ca", 0.9632, 0.5038, 0.6635], ["Ca", 0.8086, 0.368, 0.7521], ["O", 0.7569, 0.895, 0.7495], ["Ta", 0.165, 0.6739, 0.9443], ["Ta", 0.3464, 0.0831, 0.9007], ["O", 0.0227, 0.1268, 0.7476], ["Ca", 0.1025, 0.0116, 0.666], ["O", 0.9578, 0.3017, 0.6752], ["O", 0.2502, 0.4679, 0.6876], ["O", 0.5214, 0.6868, 0.6298], ["O", 0.7697, 0.9521, 0.6983], ["O", 0.0214, 0.1846, 0.6336], ["O", 0.6409, 0.4779, 0.6236], ["O", 0.2995, 0.5145, 0.797], ["O", 0.5379, 0.4672, 0.6821], ["O", 0.3093, 0.354, 0.6408], ["O", 0.2007, 0.3556, 0.5833], ["Ca", 0.6777, 0.1643, 0.6012], ["Ca", 0.8466, 0.9839, 0.6052], ["Ca", 0.5046, 0.131, 0.8275], ["Ta", 0.1353, 0.3364, 0.6595], ["O", 0.7268, 0.1527, 0.9195], ["O", 0.8264, 0.8632, 0.903], ["Ca", 0.4542, 0.6048, 0.7614], ["Ta", 0.4924, 0.2905, 0.7703], ["O", 0.547, 0.6908, 0.7137], ["Ca", 0.8062, 0.64, 0.7776], ["O", 0.4292, 0.2993, 0.8039], ["O", 0.8918, 0.7173, 0.7365], ["Ca", 0.8345, 0.3126, 0.8096], ["O", 0.8776, 0.198, 0.9652], ["Ca", 0.4779, 0.301, 0.6535], ["O", 0.8129, 0.3494, 0.6259], ["Ca", 0.826, 0.0673, 0.6615], ["O", 0.4747, 0.8988, 0.6995], ["Ca", 0.3178, 0.9073, 0.6638], ["O", 0.221, 0.0037, 0.6323], ["O", 0.1542, 0.7025, 0.6845], ["Ca", 0.7685, 0.6654, 0.6522], ["Ca", 0.6381, 0.8481, 0.8154], ["O", 0.9655, 0.4962, 0.7202], ["Ca", 0.3413, 0.7987, 0.8865], ["O", 0.4713, 0.8139, 0.7498], ["Ca", 0.4177, 0.4921, 0.6044], ["Ta", 0.6103, 0.8842, 0.7213], ["O", 0.6537, 0.8236, 0.5827], ["Ca", 0.218, 0.1933, 0.9475], ["O", 0.3641, 0.1449, 0.965], ["O", 0.3275, 0.7076, 0.9679], ["O", 0.9418, 0.6302, 0.6288], ["O", 0.681, 0.332, 0.9626], ["Ca", 0.6826, 0.5716, 0.7153], ["Ta", 0.0219, 0.6946, 0.7132], ["O", 0.1653, 0.8166, 0.5818], ["O", 0.3892, 0.0349, 0.868], ["Ca", 0.0076, 0.3366, 0.6038], ["Ca", 0.8651, 0.3521, 0.9402], ["O", 0.4942, 0.9347, 0.8137], ["Ca", 0.6161, 0.47, 0.9398], ["O", 0.5669, 0.8641, 0.8883], ["O", 0.3659, 0.1283, 0.6844], ["O", 0.4948, 0.2452, 0.9134], ["O", 0.2782, 0.6504, 0.9184], ["Ta", 0.5167, 0.825, 0.6083], ["Ca", 0.3339, 0.3033, 0.7059], ["O", 0.8282, 0.65, 0.5825], ["O", 0.1364, 0.4825, 0.6379], ["Ca", 0.4649, 0.6671, 0.9427], ["O", 0.8927, 0.8892, 0.6416], ["Ca", 0.3202, 0.9815, 0.72], ["O", 0.6316, 0.7053, 0.8514], ["O", 0.8464, 0.1583, 0.5813], ["O", 0.5641, 0.6032, 0.9084], ["O", 0.1504, 0.8179, 0.9633], ["Ca", 0.4672, 0.5115, 0.8204], ["Ca", 0.9738, 0.8215, 0.9354], ["Ca", 0.045, 0.3343, 0.7175], ["O", 0.643, 0.8566, 0.963], ["O", 0.7108, 0.2327, 0.8452], ["O", 0.3645, 0.6685, 0.5845], ["O", 0.398, 0.1092, 0.756], ["Ca", 0.9389, 0.9359, 0.7222], ["O", 0.5113, 0.9731, 0.5814], ["Ca", 0.19, 0.1743, 0.6074], ["O", 0.8036, 0.6544, 0.9608], ["Ca", 0.1406, 0.589, 0.7729], ["Ta", 0.8491, 0.0877, 0.7633], ["O", 0.3682, 0.8372, 0.6259], ["Ca", 0.289, 0.6615, 0.715], ["Ca", 0.1706, 0.6536, 0.6076], ["O", 0.0467, 0.5124, 0.9647], ["O", 0.0297, 0.6556, 0.9203], ["O", 0.0229, 0.0028, 0.582], ["Ca", 0.6533, 0.1078, 0.8801], ["O", 0.18, 0.0744, 0.9096], ["O", 0.1156, 0.1934, 0.687], ["Ca", 0.4565, 0.6036, 0.6708], ["O", 0.8632, 0.622, 0.6866], ["O", 0.6528, 0.4441, 0.7527], ["Ca", 0.5419, 0.1149, 0.9465], ["O", 0.4446, 0.4702, 0.9632], ["Ta", 0.6548, 0.7565, 0.8868], ["Ca", 0.0094, 0.8322, 0.6079], ["O", 0.0089, 0.0138, 0.9608], ["O", 0.6295, 0.2389, 0.7856], ["O", 0.2183, 0.4887, 0.7437], ["O", 0.3578, 0.9451, 0.9192], ["O", 0.6622, 0.9856, 0.6267], ["O", 0.6821, 0.3444, 0.58], ["O", 0.98, 0.5009, 0.583], ["Ca", 0.3397, 0.9975, 0.5987], ["O", 0.7048, 0.0952, 0.7424], ["Ta", 0.798, 0.4898, 0.6054], ["O", 0.1759, 0.7544, 0.7385]]}, "structure_after_r2scan": {"lattice_angstrom": [[9.567, 5.524, 0.0], [-9.567, 5.524, 0.0], [0.0, 0.0, 51.37]], "sites_fractional": [["Ga", 0.997, 0.4995, 0.5474], ["Ga", 0.1649, 0.8284, 0.5467], ["Ga", 0.0045, 0.9994, 0.5468], ["Ga", 0.1697, 0.3327, 0.548], ["Ga", 0.3376, 0.667, 0.5482], ["Ga", 0.3364, 0.1707, 0.5478], ["Ga", 0.5034, 0.4997, 0.538], ["Ga", 0.6662, 0.833, 0.5471], ["Ga", 0.5019, 0.9944, 0.5458], ["Ga", 0.67, 0.3334, 0.5446], ["Ga", 0.8355, 0.6644, 0.5468], ["Ga", 0.8363, 0.1642, 0.5461], ["N", 0.1695, 0.6628, 0.5346], ["N", 0.3349, 0.0001, 0.5349], ["N", 0.1698, 0.1681, 0.5339], ["N", 0.3354, 0.5007, 0.5338], ["N", 0.5003, 0.8289, 0.5333], ["N", 0.5025, 0.3323, 0.5326], ["N", 0.6705, 0.6687, 0.5337], ["N", 0.8346, 0.996, 0.5339], ["N", 0.6675, 0.1638, 0.5337], ["N", 0.8347, 0.5004, 0.5327], ["N", 0.0002, 0.8306, 0.5337], ["N", 0.0034, 0.3346, 0.5345], ["Ga", 0.1669, 0.666, 0.4965], ["Ga", 0.3333, 0.9999, 0.4966], ["Ga", 0.1669, 0.1669, 0.4963], ["Ga", 0.3306, 0.5002, 0.4953], ["Ga", 0.4997, 0.8325, 0.4958], ["Ga", 0.4998, 0.3305, 0.4946], ["Ga", 0.6701, 0.6699, 0.4951], ["Ga", 0.834, 0.9997, 0.4961], ["Ga", 0.6669, 0.1657, 0.4958], ["Ga", 0.8344, 0.5007, 0.4955], ["Ga", 0.0004, 0.8334, 0.4961], ["Ga", 0.0005, 0.3339, 0.4965], ["N", 0.0, 0.5, 0.4832], ["N", 0.1667, 0.8333, 0.4832], ["N", 0.0, 0.0, 0.4832], ["N", 0.1667, 0.3333, 0.4832], ["N", 0.3333, 0.6667, 0.4832], ["N", 0.3333, 0.1667, 0.4832], ["N", 0.5, 0.5, 0.4832], ["N", 0.6667, 0.8333, 0.4832], ["N", 0.5, 0.0, 0.4832], ["N", 0.6667, 0.3333, 0.4832], ["N", 0.8333, 0.6667, 0.4832], ["N", 0.8333, 0.1667, 0.4832], ["Ga", 0.0, 0.5, 0.4451], ["Ga", 0.1667, 0.8333, 0.4451], ["Ga", 0.0, 0.0, 0.4451], ["Ga", 0.1667, 0.3333, 0.4451], ["Ga", 0.3333, 0.6667, 0.4451], ["Ga", 0.3333, 0.1667, 0.4451], ["Ga", 0.5, 0.5, 0.4451], ["Ga", 0.6667, 0.8333, 0.4451], ["Ga", 0.5, 0.0, 0.4451], ["Ga", 0.6667, 0.3333, 0.4451], ["Ga", 0.8333, 0.6667, 0.4451], ["Ga", 0.8333, 0.1667, 0.4451], ["N", 0.1667, 0.6667, 0.4326], ["N", 0.3333, 1.0, 0.4326], ["N", 0.1667, 0.1667, 0.4326], ["N", 0.3333, 0.5, 0.4326], ["N", 0.5, 0.8333, 0.4326], ["N", 0.5, 0.3333, 0.4326], ["N", 0.6667, 0.6667, 0.4326], ["N", 0.8333, 1.0, 0.4326], ["N", 0.6667, 0.1667, 0.4326], ["N", 0.8333, 0.5, 0.4326], ["N", 0.0, 0.8333, 0.4326], ["N", 1.0, 0.3333, 0.4326], ["Ga", 0.1667, 0.6667, 0.3945], ["Ga", 0.3333, 1.0, 0.3945], ["Ga", 0.1667, 0.1667, 0.3945], ["Ga", 0.3333, 0.5, 0.3945], ["Ga", 0.5, 0.8333, 0.3945], ["Ga", 0.5, 0.3333, 0.3945], ["Ga", 0.6667, 0.6667, 0.3945], ["Ga", 0.8333, 1.0, 0.3945], ["Ga", 0.6667, 0.1667, 0.3945], ["Ga", 0.8333, 0.5, 0.3945], ["Ga", 0.0, 0.8333, 0.3945], ["Ga", 1.0, 0.3333, 0.3945], ["N", 0.0, 0.5, 0.382], ["N", 0.1667, 0.8333, 0.382], ["N", 0.0, 0.0, 0.382], ["N", 0.1667, 0.3333, 0.382], ["N", 0.3333, 0.6667, 0.382], ["N", 0.3333, 0.1667, 0.382], ["N", 0.5, 0.5, 0.382], ["N", 0.6667, 0.8333, 0.382], ["N", 0.5, 0.0, 0.382], ["N", 0.6667, 0.3333, 0.382], ["N", 0.8333, 0.6667, 0.382], ["N", 0.8333, 0.1667, 0.382], ["Ga", 0.0, 0.5, 0.344], ["Ga", 0.1667, 0.8333, 0.344], ["Ga", 0.0, 0.0, 0.344], ["Ga", 0.1667, 0.3333, 0.344], ["Ga", 0.3333, 0.6667, 0.344], ["Ga", 0.3333, 0.1667, 0.344], ["Ga", 0.5, 0.5, 0.344], ["Ga", 0.6667, 0.8333, 0.344], ["Ga", 0.5, 0.0, 0.344], ["Ga", 0.6667, 0.3333, 0.344], ["Ga", 0.8333, 0.6667, 0.344], ["Ga", 0.8333, 0.1667, 0.344], ["N", 0.1667, 0.6667, 0.3315], ["N", 0.3333, 1.0, 0.3315], ["N", 0.1667, 0.1667, 0.3315], ["N", 0.3333, 0.5, 0.3315], ["N", 0.5, 0.8333, 0.3315], ["N", 0.5, 0.3333, 0.3315], ["N", 0.6667, 0.6667, 0.3315], ["N", 0.8333, 1.0, 0.3315], ["N", 0.6667, 0.1667, 0.3315], ["N", 0.8333, 0.5, 0.3315], ["N", 0.0, 0.8333, 0.3315], ["N", 1.0, 0.3333, 0.3315], ["H", 0.3333, 1.0, 0.3116], ["H", 0.1667, 0.1667, 0.3116], ["H", 0.3333, 0.5, 0.3116], ["H", 0.5, 0.8333, 0.3116], ["H", 0.6667, 0.6667, 0.3116], ["H", 0.6667, 0.1667, 0.3116], ["H", 0.8333, 0.5, 0.3116], ["H", 0.0, 0.8333, 0.3116], ["H", 1.0, 0.3333, 0.3116], ["Ga", 0.0035, 0.5034, 0.0009], ["Ga", 0.1606, 0.8324, 0.9992], ["Ga", 0.9937, 0.997, 0.9966], ["Ga", 0.1645, 0.3359, 0.007], ["Ga", 0.3287, 0.673, 0.0019], ["Ga", 0.3416, 0.1687, 0.9986], ["Ga", 0.492, 0.4991, 0.998], ["Ga", 0.6638, 0.8354, 0.9976], ["Ga", 0.4991, 0.9968, 0.0081], ["Ga", 0.6684, 0.3375, 0.9982], ["Ga", 0.8244, 0.664, 0.9964], ["Ga", 0.8398, 0.1687, 0.9984], ["N", 0.1625, 0.6706, 0.014], ["N", 0.3303, 0.9976, 0.0127], ["N", 0.1677, 0.1671, 0.0106], ["N", 0.3305, 0.5048, 0.0132], ["N", 0.5003, 0.8319, 0.0143], ["N", 0.5022, 0.3372, 0.012], ["N", 0.6599, 0.6663, 0.0112], ["N", 0.8324, 0.9998, 0.0117], ["N", 0.6683, 0.1678, 0.0115], ["N", 0.8345, 0.502, 0.0115], ["N", 0.994, 0.8327, 0.0111], ["N", 0.9986, 0.3361, 0.0141], ["Ga", 0.1656, 0.6674, 0.0511], ["Ga", 0.3304, 0.9991, 0.0511], ["Ga", 0.1661, 0.164, 0.0502], ["Ga", 0.3354, 0.5022, 0.0512], ["Ga", 0.5013, 0.8315, 0.0517], ["Ga", 0.501, 0.3347, 0.0497], ["Ga", 0.6663, 0.6669, 0.0491], ["Ga", 0.8331, 0.9992, 0.0495], ["Ga", 0.6695, 0.1696, 0.0506], ["Ga", 0.8335, 0.5015, 0.0496], ["Ga", 0.9977, 0.8324, 0.0492], ["Ga", 0.9982, 0.3339, 0.0516], ["N", 0.0, 0.5, 0.063], ["N", 0.1667, 0.8333, 0.063], ["N", 0.0, 0.0, 0.063], ["N", 0.1667, 0.3333, 0.063], ["N", 0.3333, 0.6667, 0.063], ["N", 0.3333, 0.1667, 0.063], ["N", 0.5, 0.5, 0.063], ["N", 0.6667, 0.8333, 0.063], ["N", 0.5, 0.0, 0.063], ["N", 0.6667, 0.3333, 0.063], ["N", 0.8333, 0.6667, 0.063], ["N", 0.8333, 0.1667, 0.063], ["Ga", 0.0, 0.5, 0.1011], ["Ga", 0.1667, 0.8333, 0.1011], ["Ga", 0.0, 0.0, 0.1011], ["Ga", 0.1667, 0.3333, 0.1011], ["Ga", 0.3333, 0.6667, 0.1011], ["Ga", 0.3333, 0.1667, 0.1011], ["Ga", 0.5, 0.5, 0.1011], ["Ga", 0.6667, 0.8333, 0.1011], ["Ga", 0.5, 0.0, 0.1011], ["Ga", 0.6667, 0.3333, 0.1011], ["Ga", 0.8333, 0.6667, 0.1011], ["Ga", 0.8333, 0.1667, 0.1011], ["N", 0.1667, 0.6667, 0.1136], ["N", 0.3333, 1.0, 0.1136], ["N", 0.1667, 0.1667, 0.1136], ["N", 0.3333, 0.5, 0.1136], ["N", 0.5, 0.8333, 0.1136], ["N", 0.5, 0.3333, 0.1136], ["N", 0.6667, 0.6667, 0.1136], ["N", 0.8333, 1.0, 0.1136], ["N", 0.6667, 0.1667, 0.1136], ["N", 0.8333, 0.5, 0.1136], ["N", 0.0, 0.8333, 0.1136], ["N", 1.0, 0.3333, 0.1136], ["Ga", 0.1667, 0.6667, 0.1517], ["Ga", 0.3333, 1.0, 0.1517], ["Ga", 0.1667, 0.1667, 0.1517], ["Ga", 0.3333, 0.5, 0.1517], ["Ga", 0.5, 0.8333, 0.1517], ["Ga", 0.5, 0.3333, 0.1517], ["Ga", 0.6667, 0.6667, 0.1517], ["Ga", 0.8333, 1.0, 0.1517], ["Ga", 0.6667, 0.1667, 0.1517], ["Ga", 0.8333, 0.5, 0.1517], ["Ga", 0.0, 0.8333, 0.1517], ["Ga", 1.0, 0.3333, 0.1517], ["N", 0.0, 0.5, 0.1641], ["N", 0.1667, 0.8333, 0.1641], ["N", 0.0, 0.0, 0.1641], ["N", 0.1667, 0.3333, 0.1641], ["N", 0.3333, 0.6667, 0.1641], ["N", 0.3333, 0.1667, 0.1641], ["N", 0.5, 0.5, 0.1641], ["N", 0.6667, 0.8333, 0.1641], ["N", 0.5, 0.0, 0.1641], ["N", 0.6667, 0.3333, 0.1641], ["N", 0.8333, 0.6667, 0.1641], ["N", 0.8333, 0.1667, 0.1641], ["Ga", 0.0, 0.5, 0.2022], ["Ga", 0.1667, 0.8333, 0.2022], ["Ga", 0.0, 0.0, 0.2022], ["Ga", 0.1667, 0.3333, 0.2022], ["Ga", 0.3333, 0.6667, 0.2022], ["Ga", 0.3333, 0.1667, 0.2022], ["Ga", 0.5, 0.5, 0.2022], ["Ga", 0.6667, 0.8333, 0.2022], ["Ga", 0.5, 0.0, 0.2022], ["Ga", 0.6667, 0.3333, 0.2022], ["Ga", 0.8333, 0.6667, 0.2022], ["Ga", 0.8333, 0.1667, 0.2022], ["N", 0.1667, 0.6667, 0.2147], ["N", 0.3333, 1.0, 0.2147], ["N", 0.1667, 0.1667, 0.2147], ["N", 0.3333, 0.5, 0.2147], ["N", 0.5, 0.8333, 0.2147], ["N", 0.5, 0.3333, 0.2147], ["N", 0.6667, 0.6667, 0.2147], ["N", 0.8333, 1.0, 0.2147], ["N", 0.6667, 0.1667, 0.2147], ["N", 0.8333, 0.5, 0.2147], ["N", 0.0, 0.8333, 0.2147], ["N", 1.0, 0.3333, 0.2147], ["H", 0.3333, 1.0, 0.2345], ["H", 0.1667, 0.1667, 0.2345], ["H", 0.3333, 0.5, 0.2345], ["H", 0.5, 0.8333, 0.2345], ["H", 0.6667, 0.6667, 0.2345], ["H", 0.6667, 0.1667, 0.2345], ["H", 0.8333, 0.5, 0.2345], ["H", 0.0, 0.8333, 0.2345], ["H", 1.0, 0.3333, 0.2345], ["Ca", 0.489, 0.9892, 0.7742], ["O", 0.3546, 0.3377, 0.7509], ["O", 0.5946, 0.6447, 0.7937], ["O", 0.8917, 0.51, 0.7868], ["O", 0.9243, 0.2853, 0.7684], ["Ca", 0.8046, 0.0172, 0.9382], ["O", 0.7868, 0.0476, 0.7984], ["Ca", 0.163, 0.3119, 0.773], ["O", 0.0767, 0.8889, 0.7049], ["O", 0.358, 0.1944, 0.5828], ["Ca", 0.9484, 0.4983, 0.6636], ["Ca", 0.7816, 0.3576, 0.7517], ["O", 0.7336, 0.8867, 0.7504], ["Ta", 0.155, 0.6714, 0.9446], ["Ta", 0.3391, 0.0944, 0.9001], ["O", 0.9994, 0.1166, 0.7482], ["Ca", 0.0945, 0.0017, 0.6671], ["O", 0.9422, 0.2948, 0.6746], ["O", 0.2313, 0.4577, 0.688], ["O", 0.5134, 0.6819, 0.6301], ["O", 0.75, 0.943, 0.699], ["O", 0.0097, 0.182, 0.6327], ["O", 0.6301, 0.472, 0.6235], ["O", 0.2737, 0.5024, 0.7976], ["O", 0.5136, 0.4508, 0.6832], ["O", 0.2973, 0.3497, 0.6413], ["O", 0.1937, 0.3524, 0.5832], ["Ca", 0.6706, 0.1611, 0.602], ["Ca", 0.8407, 0.9838, 0.6052], ["Ca", 0.4852, 0.1265, 0.8274], ["Ta", 0.1191, 0.3295, 0.6594], ["O", 0.7181, 0.152, 0.9207], ["O", 0.8191, 0.8612, 0.9039], ["Ca", 0.4287, 0.5939, 0.7619], ["Ta", 0.466, 0.278, 0.7707], ["O", 0.5258, 0.6815, 0.7137], ["Ca", 0.7793, 0.6274, 0.7781], ["O", 0.4052, 0.2894, 0.8045], ["O", 0.868, 0.7035, 0.7372], ["Ca", 0.8109, 0.3015, 0.8093], ["O", 0.8885, 0.2023, 0.9649], ["Ca", 0.4612, 0.2902, 0.6543], ["O", 0.8061, 0.3482, 0.6258], ["Ca", 0.8206, 0.0567, 0.662], ["O", 0.454, 0.8906, 0.6999], ["Ca", 0.3095, 0.8989, 0.6642], ["O", 0.2122, 0.9986, 0.6322], ["O", 0.1356, 0.6981, 0.6849], ["Ca", 0.7568, 0.6642, 0.6516], ["Ca", 0.6175, 0.8413, 0.815], ["O", 0.9414, 0.4854, 0.7198], ["Ca", 0.3363, 0.8084, 0.886], ["O", 0.4505, 0.8047, 0.7501], ["Ca", 0.4072, 0.4863, 0.605], ["Ta", 0.5888, 0.875, 0.7216], ["O", 0.6483, 0.8212, 0.5828], ["Ca", 0.1965, 0.1914, 0.9476], ["O", 0.3546, 0.154, 0.9639], ["O", 0.3227, 0.7112, 0.968], ["O", 0.9303, 0.6279, 0.629], ["O", 0.6745, 0.3292, 0.9628], ["Ca", 0.6608, 0.5615, 0.7153], ["Ta", 0.0, 0.6852, 0.7135], ["O", 0.1596, 0.8153, 0.5819], ["O", 0.3759, 0.0354, 0.8682], ["Ca", 0.0005, 0.3351, 0.6035], ["Ca", 0.8602, 0.353, 0.9403], ["O", 0.4731, 0.927, 0.815], ["Ca", 0.6046, 0.4658, 0.9398], ["O", 0.5581, 0.8639, 0.8916], ["O", 0.344, 0.1149, 0.6846], ["O", 0.4993, 0.2483, 0.9121], ["O", 0.2691, 0.657, 0.9181], ["Ta", 0.5107, 0.821, 0.6086], ["Ca", 0.3107, 0.291, 0.7064], ["O", 0.8214, 0.6469, 0.5823], ["O", 0.1253, 0.4792, 0.6381], ["Ca", 0.4592, 0.6718, 0.9422], ["O", 0.8856, 0.8876, 0.6417], ["Ca", 0.2977, 0.969, 0.7206], ["O", 0.6214, 0.712, 0.8523], ["O", 0.8382, 0.1565, 0.5813], ["O", 0.5546, 0.6012, 0.9087], ["O", 0.1408, 0.816, 0.9634], ["Ca", 0.4402, 0.5, 0.8207], ["Ca", 0.9546, 0.8091, 0.9362], ["Ca", 0.0237, 0.3265, 0.7173], ["O", 0.6393, 0.8564, 0.9633], ["O", 0.6915, 0.2288, 0.8455], ["O", 0.3581, 0.6658, 0.5845], ["O", 0.3729, 0.0958, 0.7568], ["Ca", 0.9155, 0.9236, 0.7236], ["O", 0.5059, 0.9712, 0.5816], ["Ca", 0.1812, 0.1701, 0.6078], ["O", 0.7917, 0.6477, 0.9618], ["Ca", 0.1097, 0.573, 0.7723], ["Ta", 0.8254, 0.0812, 0.7632], ["O", 0.3617, 0.8338, 0.6259], ["Ca", 0.2687, 0.6521, 0.715], ["Ca", 0.164, 0.6517, 0.6079], ["O", 0.0461, 0.5077, 0.9654], ["O", 0.0062, 0.6367, 0.9228], ["O", 0.0158, 0.9998, 0.582], ["Ca", 0.6442, 0.1131, 0.8807], ["O", 0.1816, 0.1053, 0.9076], ["O", 0.0952, 0.1818, 0.686], ["Ca", 0.437, 0.5894, 0.6707], ["O", 0.8436, 0.6168, 0.6866], ["O", 0.6253, 0.4323, 0.7531], ["Ca", 0.5294, 0.116, 0.9456], ["O", 0.4409, 0.4774, 0.9636], ["Ta", 0.6462, 0.7571, 0.8876], ["Ca", 0.0027, 0.8299, 0.6081], ["O", 0.998, 0.0047, 0.961], ["O", 0.6048, 0.2274, 0.7859], ["O", 0.1967, 0.4791, 0.7438], ["O", 0.3367, 0.9499, 0.9189], ["O", 0.6557, 0.9811, 0.6269], ["O", 0.6758, 0.3404, 0.58], ["O", 0.9746, 0.5004, 0.583], ["Ca", 0.3341, 0.9957, 0.5989], ["O", 0.6811, 0.0861, 0.742], ["Ta", 0.7885, 0.4866, 0.6055], ["O", 0.1523, 0.7407, 0.7388]]}, "definitions": "The barrier for holes is the channel's valence edge less the insulator's, and that for electrons is the insulator's conduction edge less the channel's. By our own rule, the glass's valence edge passes over one filled level for every 20 anions, which in oxides usually puts it 0.2 to 0.7 eV under the highest, and with nitrogen can put it further. Its conduction edge passes over up to as many empty levels that are spread over fewer than ten atoms.", "run_times": ["r²SCAN and HSE06 on the channel's crystal (4 atoms): 11 s on 16 vCPUs (Intel Xeon).", "melt, quench and vibrations of the glass with PET-MAD, 6 runs (115 atoms): 1,773 to 2,283 s each on 4 vCPUs (AMD EPYC).", "r²SCAN relaxation of the glass in the DFT code, 6 runs (115 atoms): 332 to 1,734 s each on 16 vCPUs (Intel Xeon).", "levels of the glass in the DFT code, once with HSE06 and twice with dielectric-dependent PBE0, 6 runs (115 atoms): 503 to 662 s each on 16 vCPUs (Intel Xeon).", "melt and quench of the insulator on the channel with PET-MAD, 10 runs (292 atoms): 1,267 to 3,493 s each on 16 vCPUs (AMD EPYC, Intel Xeon).", "r²SCAN relaxation of the stack in the DFT code, 10 runs (382 atoms): 546 to 2,180 s each on 16 vCPUs (Intel Xeon)."]}